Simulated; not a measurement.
{"formula": "C9H14O2", "space_group": "P2_1", "property": "band gap", "method": {"name": "HSE06, without phonons or spin–orbit coupling, but for the values that name the coupling", "program": "dft", "known_error": "In our tests on crystals of molecules or rare-gas atoms, HSE06's gap was 2 to 4.6 eV narrower than our G₀W₀'s and 3.8 narrower than one measured band gap, though 0.3 above one edge of absorption."}, "notes": ["HSE06's band edges were sought on its k-mesh, at points where the ground state's bands lie at or near their edges, and where its own levels pointed to a narrower gap. So a place that symmetry doesn't fix is usually taken from those bands, and is only rough.", "Coordinates of k are in the reciprocal axes of the conventional cell."], "structure": {"cell": {"a": 5.972, "b": 6.636, "c": 10.022, "beta": 94.59}, "sites": [["C", "2a", 0.0291, 0, 0.1881], ["C", "2a", 0.0795, 0.1059, 0.6871], ["C", "2a", 0.1388, 0.9079, 0.0675], ["C", "2a", 0.1595, 0.6895, 0.3207], ["C", "2a", 0.1811, 0.9221, 0.3084], ["C", "2a", 0.281, 0.622, 0.2002], ["C", "2a", 0.2877, 0.6097, 0.4485], ["C", "2a", 0.3585, 0.808, 0.1312], ["C", "2a", 0.4135, 0.9463, 0.2542], ["H", "2a", 0.039, 0.164, 0.1858], ["H", "2a", 0.0308, 0.8001, 0.0111], ["H", "2a", 0.0751, 0.9418, 0.6787], ["H", "2a", 0.1467, 0.4579, 0.8097], ["H", "2a", 0.1769, 0.1445, 0.7803], ["H", "2a", 0.1674, 0.165, 0.6038], ["H", "2a", 0.1579, 0.9991, 0.4025], ["H", "2a", 0.1908, 0.0225, -0.0018], ["H", "2a", 0.1998, 0.6526, 0.5358], ["H", "2a", 0.2965, 0.4453, 0.4444], ["H", "2a", 0.459, 0.6674, 0.4629], ["H", "2a", 0.4476, 0.1006, 0.2241], ["H", "2a", 0.4535, 0.3699, 0.0169], ["H", "2a", 0.4473, 0.3899, 0.6794], ["O", "2a", 0.3116, 0.4486, 0.1671], ["O", "2a", 0.4789, 0.2598, 0.955]], "relaxed_in": "r²SCAN+rVV10", "starting_structure": "a measured one from the Crystallography Open Database"}, "values": {"band_gap_eV": 5.25, "gap_type": "indirect", "valence_top_at": "zone-boundary point k = (0, 0, 0.5)", "conduction_bottom_at": "zone-boundary point k = (0.5, 0.5, −0.5)", "least_direct_gap_eV": 5.39, "least_direct_gap_at": "near k = (0.48, 0.23, 0)", "band_gap_with_spin_orbit_eV": 5.25}, "ground_state": {"method": "r²SCAN+rVV10", "program": "dft", "energy_above_hull_meV_per_atom": 128, "band_gap_eV": 3.96, "magnetic_order": "none"}, "notes_on_the_results": {"notes": ["Spin–orbit coupling doesn't change the gap in r²SCAN on this structure, and so is taken not to change HSE06's."]}, "run_times": {"this_property": ["HSE06 single point with band energies (50 atoms, 18 k-points, bands at 8 k-points): 30 s on 16 vCPUs (AMD EPYC).", "r²SCAN single point (50 atoms, 24 k-points): 12 s on 4 vCPUs (AMD EPYC).", "r²SCAN single point (50 atoms, 108 k-points): 24 s on 16 vCPUs (AMD EPYC).", "r²SCAN single point with band energies, 3 runs (50 atoms, 24 k-points): from 15 s (bands at 34 k-points) to 27 s (bands at 80 k-points) on 16 vCPUs (AMD EPYC), summing to 62 s.", "r²SCAN+SOC single point with band energies (50 atoms, 24 k-points, with a search for the band edges over many further k-points): 84 s on 16 vCPUs (AMD EPYC).", "Together these used 54 vCPU-minutes.", "Of these, the runs added for a study of the band edges with spin–orbit coupling (methods run: r²SCAN, r²SCAN+SOC) used 46 vCPU-minutes.", "A calculation may also rest on runs that weren't added for it."]}}